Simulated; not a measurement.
{"series": "Ions by the loss of Br from CBrX2, in the gas", "what_changes": "the ligand X", "about": "These values are gathered from the members' own records, and the series may have further members that aren't given here. A pair of members is compared in the methods that have both. The methods disagree on it if two put it in opposite orders, each by more than any stated margin, and it's otherwise too close to tell if one is within that margin. Signs are counted likewise. A percentage is null where the mean size is within the margin. Agreement between methods doesn't show that they're right.", "quantities": [{"quantity": "the threshold at 0 K of dissociative attachment, with the electron on what is lost, in eV", "methods_and_checks": ["A threshold is the least energy that an electron has to bring for the parts at rest, with no barrier or resonance calculated, and a negative one means that the step gives out energy. Single points in PySCF, in a triple-zeta basis with diffuse functions (quadruple zeta for CCSD(T)), on ωB97X-D3(BJ) structures, with a shared spin–orbit shift and, unless the value is vertical, zero-point energy. A member may never have been made. Each ion has the lowest form that any start reached. Other isomers weren't searched for, and may lie lower. Thresholds of attachment aren't checked against measurements."], "members": [{"member": "e⁻ + CH2Br → CH2 + Br⁻ (X = H)", "ωB97M-V": 0.12, "PBE0-D3(BJ)": 0.2, "r²SCAN-D4": 0.07, "B2GP-PLYP-D3(BJ)": 0.09, "CCSD(T)": 0.08}, {"member": "e⁻ + CF2Br → CF2 + Br⁻ (X = F)", "ωB97M-V": -1.96, "PBE0-D3(BJ)": -1.53, "r²SCAN-D4": -1.5, "B2GP-PLYP-D3(BJ)": -1.8, "CCSD(T)": -1.95}, {"member": "e⁻ + CCl2Br → CCl2 + Br⁻ (X = Cl)", "ωB97M-V": -1.12, "PBE0-D3(BJ)": -0.8, "r²SCAN-D4": -0.88, "B2GP-PLYP-D3(BJ)": -0.97, "CCSD(T)": -1.14}, {"member": "e⁻ + CBrI2 → CI2 + Br⁻ (X = I)", "ωB97M-V": -0.78, "PBE0-D3(BJ)": -0.61, "r²SCAN-D4": -0.76, "B2GP-PLYP-D3(BJ)": -0.72, "CCSD(T)": -0.9}], "agreement": {"margin": 0.05, "all methods": {"on_each_member's_sign": {"agree": 4, "disagree": 0}, "on_each_pair's_order": {"agree": 6, "disagree": 0}}, "PBE0-D3(BJ) against ωB97M-V": {"on_each_member's_sign": {"agree": 4, "disagree": 0}, "on_each_pair's_order": {"agree": 6, "disagree": 0}, "mean_difference": 0.25, "mean_absolute_difference_as_percent_of_the_mean_size": 25.1, "mean_absolute_difference_in_changes_between_members_as_percent_of_their_mean_size": 18.2}, "r²SCAN-D4 against ωB97M-V": {"on_each_member's_sign": {"agree": 4, "disagree": 0}, "on_each_pair's_order": {"agree": 6, "disagree": 0}, "mean_difference": 0.168, "mean_absolute_difference_as_percent_of_the_mean_size": 19.3, "mean_absolute_difference_in_changes_between_members_as_percent_of_their_mean_size": 26.6}, "B2GP-PLYP-D3(BJ) against ωB97M-V": {"on_each_member's_sign": {"agree": 4, "disagree": 0}, "on_each_pair's_order": {"agree": 6, "disagree": 0}, "mean_difference": 0.085, "mean_absolute_difference_as_percent_of_the_mean_size": 10.1, "mean_absolute_difference_in_changes_between_members_as_percent_of_their_mean_size": 10.0}, "CCSD(T) against ωB97M-V": {"on_each_member's_sign": {"agree": 4, "disagree": 0}, "on_each_pair's_order": {"agree": 6, "disagree": 0}, "mean_difference": -0.0425, "mean_absolute_difference_as_percent_of_the_mean_size": 4.8, "mean_absolute_difference_in_changes_between_members_as_percent_of_their_mean_size": 6.2}}}, {"quantity": "the threshold at 0 K of dissociative ionisation, in eV", "methods_and_checks": ["A threshold is the least energy that an electron has to bring for the parts at rest, with no barrier or resonance calculated, and a negative one means that the step gives out energy. Single points in PySCF, in a triple-zeta basis with diffuse functions (quadruple zeta for CCSD(T)), on ωB97X-D3(BJ) structures, with a shared spin–orbit shift and, unless the value is vertical, zero-point energy. A member may never have been made. Each ion has the lowest form that any start reached. Other isomers weren't searched for, and may lie lower. The check that follows covers only the members that are marked as within it. On 16 measured thresholds of dissociative ionisation (of halomethanes, three hydrides and three carbonyls), ωB97M-V is off by a mean of 0.25 eV (2.1%), which passes the limit of 3% that was set beforehand, as do its trends."], "members": [{"member": "e⁻ + CH2Br → CH2⁺ + Br + 2 e⁻ (X = H)", "ωB97M-V": 13.63, "PBE0-D3(BJ)": 13.94, "r²SCAN-D4": 14.0, "B2GP-PLYP-D3(BJ)": 13.58, "CCSD(T)": 13.68}, {"member": "e⁻ + CF2Br → CF2⁺ + Br + 2 e⁻ (X = F)", "ωB97M-V": 12.66, "PBE0-D3(BJ)": 12.85, "r²SCAN-D4": 12.85, "B2GP-PLYP-D3(BJ)": 12.68, "CCSD(T)": 12.71}, {"member": "e⁻ + CCl2Br → CCl2⁺ + Br + 2 e⁻ (X = Cl)", "ωB97M-V": 11.28, "PBE0-D3(BJ)": 11.43, "r²SCAN-D4": 11.35, "B2GP-PLYP-D3(BJ)": 11.29, "CCSD(T)": 11.36}, {"member": "e⁻ + CBrI2 → CI2⁺ + Br + 2 e⁻ (X = I)", "ωB97M-V": 10.64, "PBE0-D3(BJ)": 10.67, "r²SCAN-D4": 10.54, "B2GP-PLYP-D3(BJ)": 10.52, "CCSD(T)": 10.51}], "agreement": {"margin": 0.05, "all methods": {"on_each_member's_sign": {"agree": 4, "disagree": 0}, "on_each_pair's_order": {"agree": 6, "disagree": 0}}, "PBE0-D3(BJ) against ωB97M-V": {"on_each_member's_sign": {"agree": 4, "disagree": 0}, "on_each_pair's_order": {"agree": 6, "disagree": 0}, "mean_difference": 0.17, "mean_absolute_difference_as_percent_of_the_mean_size": 1.4, "mean_absolute_difference_in_changes_between_members_as_percent_of_their_mean_size": 8.5}, "r²SCAN-D4 against ωB97M-V": {"on_each_member's_sign": {"agree": 4, "disagree": 0}, "on_each_pair's_order": {"agree": 6, "disagree": 0}, "mean_difference": 0.132, "mean_absolute_difference_as_percent_of_the_mean_size": 1.5, "mean_absolute_difference_in_changes_between_members_as_percent_of_their_mean_size": 14.8}, "B2GP-PLYP-D3(BJ) against ωB97M-V": {"on_each_member's_sign": {"agree": 4, "disagree": 0}, "on_each_pair's_order": {"agree": 6, "disagree": 0}, "mean_difference": -0.035, "mean_absolute_difference_as_percent_of_the_mean_size": 0.4, "mean_absolute_difference_in_changes_between_members_as_percent_of_their_mean_size": 4.6}, "CCSD(T) against ωB97M-V": {"on_each_member's_sign": {"agree": 4, "disagree": 0}, "on_each_pair's_order": {"agree": 6, "disagree": 0}, "mean_difference": 0.0125, "mean_absolute_difference_as_percent_of_the_mean_size": 0.6, "mean_absolute_difference_in_changes_between_members_as_percent_of_their_mean_size": 6.1}}}, {"quantity": "the threshold at 0 K of dissociative attachment, with the electron on what remains, in eV", "methods_and_checks": ["A threshold is the least energy that an electron has to bring for the parts at rest, with no barrier or resonance calculated, and a negative one means that the step gives out energy. Single points in PySCF, in a triple-zeta basis with diffuse functions (quadruple zeta for CCSD(T)), on ωB97X-D3(BJ) structures, with a shared spin–orbit shift and, unless the value is vertical, zero-point energy. A member may never have been made. Each ion has the lowest form that any start reached. Other isomers weren't searched for, and may lie lower. Thresholds of attachment aren't checked against measurements."], "members": [{"member": "e⁻ + CH2Br → CH2⁻ + Br (X = H)", "ωB97M-V": 2.7, "PBE0-D3(BJ)": 2.91, "r²SCAN-D4": 2.87, "B2GP-PLYP-D3(BJ)": 2.77, "CCSD(T)": 2.7}, {"member": "e⁻ + CF2Br → CF2⁻ + Br (X = F)", "ωB97M-V": 1.11, "PBE0-D3(BJ)": 1.41, "r²SCAN-D4": 1.4, "B2GP-PLYP-D3(BJ)": 1.19, "CCSD(T)": 1.17}, {"member": "e⁻ + CCl2Br → CCl2⁻ + Br (X = Cl)", "ωB97M-V": 0.59, "PBE0-D3(BJ)": 0.78, "r²SCAN-D4": 0.67, "B2GP-PLYP-D3(BJ)": 0.64, "CCSD(T)": 0.55}, {"member": "e⁻ + CBrI2 → CI2⁻ + Br (X = I)", "ωB97M-V": 0.24, "PBE0-D3(BJ)": 0.35, "r²SCAN-D4": 0.21, "B2GP-PLYP-D3(BJ)": 0.31, "CCSD(T)": 0.18}], "agreement": {"margin": 0.05, "all methods": {"on_each_member's_sign": {"agree": 4, "disagree": 0}, "on_each_pair's_order": {"agree": 6, "disagree": 0}}, "PBE0-D3(BJ) against ωB97M-V": {"on_each_member's_sign": {"agree": 4, "disagree": 0}, "on_each_pair's_order": {"agree": 6, "disagree": 0}, "mean_difference": 0.202, "mean_absolute_difference_as_percent_of_the_mean_size": 17.5, "mean_absolute_difference_in_changes_between_members_as_percent_of_their_mean_size": 7.5}, "r²SCAN-D4 against ωB97M-V": {"on_each_member's_sign": {"agree": 4, "disagree": 0}, "on_each_pair's_order": {"agree": 6, "disagree": 0}, "mean_difference": 0.127, "mean_absolute_difference_as_percent_of_the_mean_size": 12.3, "mean_absolute_difference_in_changes_between_members_as_percent_of_their_mean_size": 13.3}, "B2GP-PLYP-D3(BJ) against ωB97M-V": {"on_each_member's_sign": {"agree": 4, "disagree": 0}, "on_each_pair's_order": {"agree": 6, "disagree": 0}, "mean_difference": 0.0675, "mean_absolute_difference_as_percent_of_the_mean_size": 5.8, "mean_absolute_difference_in_changes_between_members_as_percent_of_their_mean_size": 1.1}, "CCSD(T) against ωB97M-V": {"on_each_member's_sign": {"agree": 4, "disagree": 0}, "on_each_pair's_order": {"agree": 6, "disagree": 0}, "mean_difference": -0.01, "mean_absolute_difference_as_percent_of_the_mean_size": 3.4, "mean_absolute_difference_in_changes_between_members_as_percent_of_their_mean_size": 5.1}}}]}